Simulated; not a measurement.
{"formula": "V3Rh5", "space_group": "Amm2", "property": "altermagnetism and spin splitting", "method": {"name": "r²SCAN", "program": "dft", "known_error": "Its classing of a given order agreed with a second analysis for all 137 antiferromagnets in our tests, so it is as sure as the calculated order and structure."}, "notes": ["The remaining notes are on the crystal's structure and ground state.", "r²SCAN can give a metal moments that are too large, or that the real one lacks, and can choose the wrong order."], "values": {"is_altermagnet": false, "largest_spin_moment_within_a_sphere_μB": 1.34}, "structure": {"cell": {"a": 4.29, "b": 5.413, "c": 9.286}, "sites": [["V", "2a", 0, 0, 0], ["V", "2a", 0, 0, 0.4951], ["V", "2b", 0.5, 0, 0.6715], ["Rh", "2b", 0.5, 0, 0.1661], ["Rh", "4d", 0, 0.2499, 0.2421], ["Rh", "4e", 0.5, 0.2481, 0.9199]], "relaxed_in": "r²SCAN", "starting_structure": "a calculated one from the Materials Project"}, "ground_state": {"method": "r²SCAN", "program": "dft", "energy_above_hull_meV_per_atom": 18, "magnetic_order": "antiferromagnetic"}, "notes_on_the_results": {"notes": ["In the calculated order, spins are opposed in all of the V2–V2 pairs at 4.29 Å and in half at 5.37 Å. An element's sites are numbered as they come in the structure. The real crystal's pattern can be another.", "It isn't an altermagnet, since a translation takes one spin's atoms to the other's, which makes the two spins' bands the same at every k-point. None of the orders that were searched is one."]}}